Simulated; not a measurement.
{"formula": "RaCrF4", "space_group": "I4/mcm", "property": "electric field gradients and quadrupole couplings", "method": {"name": "r²SCAN+U (U = 1 eV on Cr)", "program": "dft", "known_error": "In our tests on 74 crystals, none a known magnet or with a U, 83 quadrupole couplings lay typically 10% from the measured ones, but small ones can be far off, and in four salts with nearly degenerate d orbitals Fe's Mössbauer splittings were mostly 1.6 to 3 times too large."}, "notes": ["The gradients are for atoms at rest. Vzz is the tensor's principal value of largest size. A coupling is the size of eQVzz/h, for the isotope's tabulated quadrupole moment Q (Stone, IAEA, INDC(NDS)-0833, 2021).", "We haven't compared a gradient at Ra with measurement, so the known error doesn't cover it.", "The gradients are those of the magnetic state, whose order, uneven filling of the orbitals or slight distortion can give a site a gradient or an asymmetry that the structure's symmetry forbids. Where it makes a site's atoms differ, the largest is given. An NQR line leaves out the hyperfine field of that order, which would split it.", "The values leave out spin–orbit coupling.", "The remaining notes are on the crystal's structure and ground state.", "Nearly all the compounds of Ra from which the hull is built are copies of like elements' compounds, so a missing competing phase is likelier than usual.", "In our tests on five chlorides and bromides, the gap in r²SCAN with a U was up to 1.5 eV too narrow. We have tested no fluoride, whose gap may be several eV too narrow.", "r²SCAN+U can choose the wrong magnetic order, or give one to a crystal that really has none."], "caution": "The crystal's structure or ground state is in some doubt; see the notes after the results.", "values": {"sites": {"Ra": {"Vzz_1e21_V_per_m2": 11.8, "asymmetry": 0.0}, "Cr": {"Vzz_1e21_V_per_m2": 2.82, "asymmetry": 0.17, "Vzz_axis": "at right angles to c", "isotope": "53Cr", "quadrupole_coupling_size_MHz": 10.2, "highest_NQR_line_MHz": 5.15}, "F": {"Vzz_1e21_V_per_m2": 5.66, "asymmetry": 0.36}}}, "structure": {"cell": {"a": 6.179, "c": 11.374}, "sites": [["Ra", "4a", 0, 0, 0.25], ["Cr", "4d", 0, 0.5, 0], ["F", "16l", 0.1605, 0.6605, 0.1204]], "relaxed_in": "r²SCAN+U (U = 1 eV on Cr)", "starting_structure": "a calculated one, made by putting other elements into a structure from the Materials Project or the Crystallography Open Database, with its cell estimated from like compounds, by learned potentials and a fit to DFT's volumes"}, "ground_state": {"method": "r²SCAN+U", "program": "dft", "energy_above_hull_meV_per_atom": 68, "magnetic_order": "antiferromagnetic", "kind_of_order_is_decided_in_this_method": false}, "notes_on_the_results": {"notes": ["By Löwdin's projections, Cr's d orbitals hold 4.40 electrons, and dxy + dx²−y² − (dxz + dyz)/2 − dz² is −0.59, with z along the axis of Vzz. These counts move charge from anions to cations, so they compare only between sites with like neighbours, and to about 0.03 electron. A positive imbalance makes Vzz more positive, but uneven p orbitals, which aren't counted, often outweigh it.", "The remaining notes are on the crystal's structure and ground state.", "The lowest calculated mixture of competing phases rests on the fitted energy of Cr, with which that metal's compounds are usually off by 0.1 eV for each of its atoms, and seldom by over 0.3. Alloys and other metal-rich compounds of Cr are left out in r²SCAN+U, and one of them might lower the mixture.", "The magnetic order is undecided, since the lowest states are too close to rank with confidence.", "The gap depends on the order: in r²SCAN+U and on the same k-points, another state, with a net moment of 4.0 μB per formula unit, has a gap that is 0.31 eV narrower.", "The electrons with a U may settle in several states, and this is the lowest that a search found in this cell."]}, "run_times": {"this_property": ["r²SCAN+U single point with electric field gradients (12 atoms, 200 k-points, spin-polarised): 18 s on 16 vCPUs (Intel Xeon).", "r²SCAN+U single point (12 atoms, 200 k-points, spin-polarised): 13 s on 16 vCPUs (AMD EPYC).", "Together these used 8.3 vCPU-minutes."]}}